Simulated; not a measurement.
{"formula": "RbB6", "space_group": "Pm-3m", "property": "Bader charges", "method": {"name": "r²SCAN, with Bader's analysis of the density", "program": "our DFT code", "known_error": "In our tests on over 100 crystals, our DFT code's and VASP's mean charges of an element differed by 0.01 e in the median, and by about 0.3 e at most, in perchlorates, where our DFT code's match a calculation with all the electrons."}, "notes": ["A Bader charge is not an oxidation state: in a salt it's usually smaller, and in an alloy it also counts how the atoms share the space.", "Our own script averages the atoms' charges, and gives any maximum of the density on a bond between two like atoms of a non-metal or metalloid to those atoms.", "Electrons between the atoms, as in an electride, count as an atom's unless the density has a maximum there."], "values": {"mean_charges_e": {"Rb": 0.76, "B": -0.13}, "mean_basin_volumes_Å3": {"Rb": 19.8, "B": 9.6}}, "structure": {"cell": {"a": 4.262}, "sites": [["Rb", "1a", 0, 0, 0], ["B", "6f", 0.2002, 0.5, 0.5]], "relaxed_in": "r²SCAN", "starting_structure": "a calculated one, made by putting other elements into a structure from the Materials Project or the Crystallography Open Database and relaxing it with the learned potential PET-OMat"}, "ground_state": {"method": "r²SCAN", "program": "our DFT code", "energy_above_hull_meV_per_atom": 0, "magnetic_order": "none"}, "run_times": {"this_property": ["Our DFT code, r²SCAN single point with Bader charges (7 atoms, 1,024 k-points): 7 s on 4 vCPUs (Intel Xeon)."]}}